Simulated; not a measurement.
{"formula": "CH5BN2S", "space_group": "Pnma", "property": "effective masses", "method": {"name": "r²SCAN+rVV10 without spin–orbit coupling or phonons, as the bare bands' conductivity masses, averaged over each edge's carriers at 300 K", "program": "The DFT code and BoltzTraP2 26.3.1"}, "notes": ["A carrier's mass is the harmonic mean over directions.", "The distance to the next band is the least at one k-point, among the states within 0.1 eV of the edge.", "Coordinates of k are in the reciprocal axes of the conventional cell.", "The remaining notes are on the crystal's structure and ground state.", "In a crystal of molecules, the gap in r²SCAN+rVV10 was typically 35 to 45% narrower than by G₀W₀ in our tests."], "caution": "Some of these results are doubtful; see the notes after them.", "values": {"electron_mass_mₑ": 0.8, "electron_masses_by_direction_mₑ": {"along a": 0.59, "along c": 0.81, "along b": 1.2}, "electron_density_of_states_mass_mₑ": 0.8, "effective_density_of_conduction_states_at_300_K_per_cm3": 1.8e+19, "conduction_bottom_at": "Γ", "distance_to_the_next_conduction_band_eV": 0.4, "hole_mass_mₑ": 3.3, "hole_masses_by_direction_mₑ": {"along b": 1.8, "along c": 4.4, "along a": 7.9}, "hole_density_of_states_mass_mₑ": 5.2, "effective_density_of_valence_states_at_300_K_per_cm3": 3e+20, "valence_top_at": "near k = (0.36, 0, 0)", "distance_to_the_next_valence_band_eV": 0.0}, "structure": {"cell": {"a": 9.021, "b": 6.526, "c": 7.077}, "sites": [["C", "4c", 0.058, 0.25, 0.0885], ["H", "4c", 0.2432, 0.25, 0.5108], ["H", "8d", 0.1081, 0.1238, 0.6168], ["H", "8d", 0.1592, 0.596, 0.3242], ["B", "4c", 0.266, 0.25, 0.8185], ["N", "4c", 0.1529, 0.25, 0.9758], ["N", "4c", 0.1747, 0.25, 0.6266], ["S", "4c", 0.4274, 0.25, 0.2564]], "relaxed_in": "r²SCAN+rVV10", "starting_structure": "a measured one from the Crystallography Open Database"}, "ground_state": {"method": "r²SCAN+rVV10", "program": "dft", "energy_above_hull_meV_per_atom": 264, "magnetic_order": "none"}, "notes_on_the_results": {"notes": ["The remaining notes are on the crystal's structure and ground state.", "Its volume ends 7% smaller than in the measured structure from which it began. The calculation leaves out thermal and zero-point expansion."], "on_the_method": {"known_error": "We have no test on crystals of molecules or on bands as narrow as its holes', whose masses depend strongly on the functional, and whose real carriers often hop as small polarons."}}, "run_times": {"this_property": ["r²SCAN+rVV10 single point with band energies, 5 runs (40 atoms, 24 k-points): from 8 s (bands at 36 k-points) to 25 s (bands at 320 k-points) on 16 vCPUs (Intel Xeon), summing to 79 s.", "r²SCAN+rVV10 single point with band energies (40 atoms, 24 k-points, bands at 1 k-point): 13 s on 4 vCPUs (Intel Xeon).", "BoltzTraP2, band interpolation and Boltzmann transport (40 atoms, 8 bands, 283 irreducible k-points): 3 s on 4 vCPUs (AMD EPYC).", "Together these used 22 vCPU-minutes."]}}